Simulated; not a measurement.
{"material": "amorphous SiO₂/largely crystalline HfO₂ with an oxide layer of 75% Ho and 25% Ba", "family": "dipole layers between amorphous silica and largely crystalline hafnia", "design": {"dopant": "Ba", "codopant": "Ho", "share": 75}, "added_cations_1e14_per_cm2": {"Ba": 1.81, "Ho": 5.44}, "method": "Learned potentials made this structure. NEP89 quenched the two films, and PET-MAD relaxed them, and then, with every mass set to 25 u, melted the middle of the stack at 5000 K, held it at 3200 K for 4.5 ps, cooled it to 1400 K in 9 ps and then to 100 K, and relaxed it. r²SCAN in our DFT code at 500 eV (PAW, Γ point, dipole correction) then relaxed it for up to 12 steps, towards 0.12 eV/Å. Atoms tagged 0 stayed where the potentials put them, and those tagged 2 moved as one body. The undoped stacks' and crystalline oxides' values were calculated beforehand in our DFT code, with the same PAW files. A threshold shift is the vacuum step of a blank, which is the same stack with a layer of HfO₂, less this stack's. The learned potential is poor for open 4f shells, so it melted Y in place of Ho, and only the DFT relaxation tells the two apart. There Ho is trivalent, with its 4f electrons held in the core, so their levels are left out of the gap.", "check_against_measurements": "This method missed its check: for six elements, differences between mean shifts were 0.32 V off, where 0.25 was allowed and predicting no change gives 0.44. That supports a large change's direction, and not its size. The other quantities are unchecked. No measured shift was compared for Ba. No measured shift was compared for Ho.", "limits": "There is no silicon channel, gate metal or fixed charge, and the layer was put at the interface by hand. The potentials have no explicit long-range electrostatics. PET-MAD's energies favour large dipoles more than r²SCAN's do, so it probably exaggerates differences between layers. The slab's free faces can set its gap. The melt's height is fixed by an assumed volume for each oxide, which the added thickness mostly repeats.", "note": "This is one small glass. Its step scatters from glass to glass by 0.6 to 1.2 V, depending on the layer, so only the mean of many is a prediction. A state's shares are as our DFT code divides it among the atoms, and another division would give other shares.", "caution": "Some of these results are doubtful; see the notes after them.", "zero_of_the_shifts": "The blank only adds HfO₂ to HfO₂, which should shift nothing, yet its vacuum step lies 0.26 ± 0.05 V from that of the stack with no layer, for an unknown cause. So the zero of these shifts is unsure by about that much, and those from the blank were mostly more negative than the measured ones.", "threshold_shift_of_all_cells_V": {"mean": -0.553, "standard_error": 0.078, "cells": 128, "mean_from_the_stack_with_no_layer": -0.289}, "r2SCAN": {"vacuum_step_hafnia_less_silica_eV": -0.495, "slab_gap_eV": 4.058, "highest_filled_state_shares": {"O": 0.96, "Si": 0.0, "Hf": 0.04, "Ho": 0.0, "Ba": 0.0}, "lowest_empty_state_shares": {"O": 0.59, "Si": 0.02, "Hf": 0.26, "Ho": 0.13, "Ba": 0.01}, "threshold_shift_V": -0.512, "largest_force_left_eV_per_angstrom": 0.109, "dopants": {"Ba": {"effective_coordination_number": 5.4, "oxygen_bond_angstrom": 2.674, "share_of_its_oxygens_on_Si": 0.45, "share_of_its_oxygens_on_Hf": 0.55}, "Ho": {"effective_coordination_number": 5.3, "oxygen_bond_angstrom": 2.24, "share_of_its_oxygens_on_Si": 0.33, "share_of_its_oxygens_on_Hf": 0.62}}, "Si_O_Si_bridges": 44, "oxygens_on_one_Si": 8, "O_O_bonds": 0}, "structure_from_the_learned_potentials": {"cell_angstrom": [10.5, 10.5, 29.0], "elements": "O Si O Si O O O O O O Si O Si O O O O Si O Si O O O Si O O Si O O O O Si Si Si O O Si O Si O O O O O O O Si Si Si O Si O Si Si O Si O O O O Si O Si Si O O O O O O Si O O Hf O O Hf Hf Hf Hf O Hf O O Hf O Hf Hf Hf Hf O Hf O O O Hf O O Hf Hf O O O O O O O O O O O Hf Hf O O O O O Hf O Hf Hf O Hf Hf O O O Hf O O O O O O O Hf O O O O O O O Ho O O Ba Ho Ho O O O O Ho O Ho O O Ba O O Ho", "tags": "0111001110100100101001000110011000001110001100011101000001111011111110112112122221121222211112211221122221221212112122212112111222211211111212111111111111111111111", "positions_angstrom": [[3.092, 1.121, 7.456], [0.593, 7.915, 11.757], [5.257, 6.521, 9.586], [5.636, 7.962, 10.256], [2.183, 6.984, 5.665], [3.866, 6.94, 7.706], [1.644, 2.374, 9.195], [10.425, 7.215, 10.422], [5.228, 4.944, 11.788], [9.058, 6.115, 8.374], [2.855, 9.598, 10.544], [5.565, 9.463, 7.298], [1.804, 0.98, 8.422], [0.58, 4.795, 9.665], [3.583, 2.873, 5.642], [0.832, 9.074, 6.304], [9.644, 2.771, 10.097], [8.568, 6.41, 6.864], [2.031, 10.1, 9.244], [7.041, 9.083, 7.859], [3.903, 4.361, 7.939], [0.797, 6.759, 12.91], [1.005, 6.893, 7.977], [4.42, 4.039, 6.425], [9.868, 6.897, 5.974], [6.157, 7.754, 11.809], [7.56, 1.549, 11.954], [9.535, 0.22, 5.295], [8.294, 2.97, 7.925], [2.943, 0.458, 11.442], [4.371, 9.02, 10.346], [8.001, 0.454, 5.828], [0.483, 0.132, 6.03], [3.167, 1.306, 5.851], [6.786, 10.088, 5.09], [8.024, 4.979, 6.241], [3.685, 4.564, 11.497], [8.24, 7.862, 13.627], [6.752, 4.426, 11.691], [7.524, 7.674, 7.106], [7.779, 2.079, 5.65], [0.487, 0.898, 7.477], [6.831, 8.731, 9.429], [1.225, 2.758, 11.617], [7.997, 10.326, 7.357], [5.934, 3.531, 6.632], [3.774, 6.914, 6.061], [8.149, 2.904, 9.55], [2.628, 1.978, 12.037], [2.109, 8.394, 11.304], [7.532, 3.424, 6.573], [6.082, 6.902, 14.399], [3.947, 5.738, 8.812], [5.308, 9.598, 5.701], [4.627, 8.132, 5.35], [0.841, 7.464, 6.453], [4.285, 0.281, 5.283], [7.448, 1.63, 10.31], [6.921, 0.244, 12.599], [10.326, 9.171, 12.332], [0.667, 3.236, 10.151], [4.343, 5.45, 5.597], [0.016, 6.243, 9.134], [6.994, 7.038, 13.036], [7.562, 5.575, 12.511], [2.776, 4.994, 12.762], [3.727, 2.96, 11.306], [3.136, 5.339, 10.164], [9.024, 1.603, 12.673], [1.712, 0.873, 5.219], [1.438, 5.448, 13.631], [6.957, 3.02, 12.5], [3.698, 3.122, 21.903], [10.427, 5.261, 17.977], [6.391, 3.069, 18.56], [8.898, 8.368, 23.858], [1.606, 10.103, 19.39], [10.195, 3.117, 23.486], [2.284, 8.369, 22.385], [4.947, 3.117, 23.487], [6.419, 10.117, 22.095], [10.292, 0.243, 16.884], [6.49, 10.098, 18.645], [8.947, 6.616, 21.9], [8.377, 10.131, 19.591], [8.898, 1.37, 23.857], [10.195, 6.616, 23.485], [10.196, 10.116, 23.486], [7.532, 1.367, 22.382], [1.598, 2.997, 19.196], [1.391, 6.638, 18.264], [4.698, 3.307, 19.9], [1.164, 3.934, 17.384], [8.947, 10.116, 21.9], [3.649, 8.37, 23.861], [6.685, 4.324, 17.042], [10.19, 9.59, 18.984], [3.649, 4.874, 23.862], [2.283, 4.87, 22.386], [3.188, 6.672, 19.459], [3.493, 2.843, 18.501], [0.839, 4.867, 23.908], [3.649, 1.37, 23.86], [8.898, 4.869, 23.858], [1.17, 6.619, 22.097], [8.659, 0.81, 17.844], [8.949, 3.118, 21.899], [6.092, 8.366, 23.906], [4.946, 7.942, 19.913], [6.42, 3.117, 22.097], [4.614, 0.456, 16.144], [4.946, 10.116, 23.487], [3.668, 9.406, 16.929], [7.616, 8.333, 20.246], [6.091, 1.367, 23.908], [0.366, 4.308, 13.945], [1.169, 3.118, 22.098], [1.17, 10.119, 22.098], [7.533, 4.867, 22.382], [7.968, 1.435, 20.317], [2.282, 1.369, 22.386], [6.492, 6.7, 19.56], [4.903, 4.55, 16.215], [7.532, 8.368, 22.383], [5.075, 10.058, 20.1], [2.505, 4.759, 20.171], [5.192, 1.466, 20.424], [3.698, 10.118, 21.902], [4.946, 6.616, 23.486], [6.419, 6.617, 22.095], [3.698, 6.62, 21.902], [7.5, 4.966, 20.274], [3.594, 10.216, 18.824], [0.84, 8.368, 23.91], [3.855, 7.41, 17.533], [1.968, 1.332, 20.355], [8.407, 3.315, 19.646], [2.129, 5.914, 15.048], [1.683, 9.538, 17.236], [0.84, 1.367, 23.91], [7.357, 2.981, 15.726], [6.091, 4.866, 23.908], [4.951, 5.372, 19.455], [3.285, 8.51, 15.184], [6.714, 0.915, 16.773], [9.983, 1.269, 15.234], [9.759, 6.396, 16.45], [2.921, 2.844, 15.852], [8.955, 10.04, 13.729], [8.007, 7.74, 15.863], [7.343, 4.199, 10.18], [2.245, 8.356, 20.25], [1.035, 1.344, 18.046], [6.9, 6.456, 17.565], [1.092, 7.614, 16.174], [9.94, 9.034, 15.753], [4.234, 6.453, 15.524], [7.341, 9.8, 15.534], [2.913, 1.789, 13.579], [4.648, 10.13, 13.538], [8.632, 4.223, 17.828], [10.322, 3.948, 19.667], [9.163, 3.036, 14.313]]}, "structure_after_r2SCAN": {"cell_angstrom": [10.5, 10.5, 29.0], "elements": "O Si O Si O O O O O O Si O Si O O O O Si O Si O O O Si O O Si O O O O Si Si Si O O Si O Si O O O O O O O Si Si Si O Si O Si Si O Si O O O O Si O Si Si O O O O O O Si O O Hf O O Hf Hf Hf Hf O Hf O O Hf O Hf Hf Hf Hf O Hf O O O Hf O O Hf Hf O O O O O O O O O O O Hf Hf O O O O O Hf O Hf Hf O Hf Hf O O O Hf O O O O O O O Hf O O O O O O O Ho O O Ba Ho Ho O O O O Ho O Ho O O Ba O O Ho", "tags": "0111001110100100101001000110011000001110001100011101000001111011111110112112122221121222211112211221122221221212112122212112111222211211111212111111111111111111111", "positions_angstrom": [[3.092, 1.121, 7.456], [0.576, 7.975, 11.716], [5.286, 6.482, 9.545], [5.616, 7.945, 10.192], [2.183, 6.984, 5.665], [3.866, 6.94, 7.706], [1.608, 2.375, 9.177], [10.423, 7.211, 10.414], [5.151, 4.96, 11.774], [9.058, 6.115, 8.374], [2.842, 9.579, 10.452], [5.565, 9.463, 7.298], [1.804, 0.98, 8.422], [0.582, 4.794, 9.644], [3.583, 2.873, 5.642], [0.832, 9.074, 6.304], [9.59, 2.831, 10.106], [8.568, 6.41, 6.864], [1.984, 10.055, 9.169], [7.041, 9.083, 7.859], [3.903, 4.361, 7.939], [0.771, 6.883, 12.93], [1.005, 6.893, 7.977], [4.42, 4.039, 6.425], [9.868, 6.897, 5.974], [6.068, 7.749, 11.751], [7.472, 1.556, 11.832], [9.535, 0.22, 5.295], [8.294, 2.97, 7.925], [2.97, 0.477, 11.275], [4.34, 8.98, 10.216], [8.001, 0.454, 5.828], [0.483, 0.132, 6.03], [3.167, 1.306, 5.851], [6.786, 10.088, 5.09], [8.024, 4.979, 6.241], [3.616, 4.58, 11.458], [8.182, 7.923, 13.473], [6.67, 4.441, 11.639], [7.524, 7.674, 7.106], [7.779, 2.079, 5.65], [0.487, 0.898, 7.477], [6.839, 8.721, 9.421], [1.183, 2.72, 11.582], [7.997, 10.326, 7.357], [5.934, 3.531, 6.632], [3.774, 6.914, 6.061], [8.107, 2.947, 9.529], [2.607, 1.955, 11.937], [2.107, 8.409, 11.268], [7.532, 3.424, 6.573], [6.042, 6.95, 14.321], [3.947, 5.738, 8.812], [5.308, 9.598, 5.701], [4.627, 8.132, 5.35], [0.841, 7.464, 6.453], [4.285, 0.281, 5.283], [7.37, 1.656, 10.195], [6.87, 0.222, 12.433], [10.311, 9.259, 12.214], [0.627, 3.236, 10.134], [4.343, 5.45, 5.597], [0.016, 6.243, 9.129], [6.941, 7.057, 12.955], [7.496, 5.577, 12.462], [2.671, 4.998, 12.688], [3.672, 2.984, 11.226], [3.097, 5.392, 10.138], [8.939, 1.638, 12.517], [1.712, 0.873, 5.219], [1.36, 5.497, 13.564], [6.85, 3.011, 12.403], [3.52, 3.279, 21.596], [10.321, 5.402, 17.679], [6.269, 3.211, 18.267], [8.72, 8.526, 23.55], [1.455, 10.244, 19.113], [10.017, 3.274, 23.178], [2.106, 8.527, 22.077], [4.769, 3.275, 23.18], [6.24, 10.275, 21.788], [10.169, 0.356, 16.656], [6.334, 10.27, 18.362], [8.769, 6.774, 21.592], [8.222, 10.286, 19.305], [8.72, 1.528, 23.55], [10.017, 6.774, 23.178], [10.018, 10.274, 23.179], [7.354, 1.525, 22.074], [1.45, 3.146, 18.933], [1.306, 6.78, 17.922], [4.598, 3.447, 19.632], [1.026, 4.048, 17.108], [8.769, 10.274, 21.593], [3.471, 8.528, 23.553], [6.592, 4.436, 16.742], [10.038, 9.736, 18.7], [3.47, 5.031, 23.554], [2.104, 5.028, 22.078], [3.04, 6.815, 19.209], [3.356, 2.998, 18.272], [0.661, 5.025, 23.6], [3.47, 1.528, 23.553], [8.72, 5.026, 23.551], [0.992, 6.777, 21.789], [8.525, 0.972, 17.574], [8.77, 3.275, 21.592], [5.914, 8.524, 23.598], [4.804, 8.108, 19.676], [6.242, 3.274, 21.789], [4.516, 0.515, 15.894], [4.768, 10.274, 23.179], [3.526, 9.507, 16.688], [7.461, 8.482, 19.931], [5.913, 1.524, 23.601], [0.248, 4.382, 13.792], [0.991, 3.275, 21.791], [0.992, 10.277, 21.79], [7.355, 5.025, 22.075], [7.823, 1.59, 20.02], [2.104, 1.526, 22.078], [6.327, 6.843, 19.288], [4.788, 4.616, 15.967], [7.354, 8.525, 22.075], [4.912, 10.208, 19.818], [2.304, 4.935, 19.883], [5.076, 1.612, 20.169], [3.52, 10.276, 21.594], [4.768, 6.774, 23.178], [6.24, 6.774, 21.788], [3.52, 6.778, 21.594], [7.34, 5.106, 19.965], [3.434, 10.376, 18.547], [0.662, 8.525, 23.602], [3.826, 7.557, 17.32], [1.78, 1.479, 20.063], [8.269, 3.461, 19.346], [2.072, 5.926, 14.97], [1.541, 9.633, 16.968], [0.662, 1.524, 23.602], [7.254, 3.05, 15.465], [5.913, 5.024, 23.6], [4.79, 5.522, 19.215], [3.134, 8.554, 14.968], [6.593, 1.032, 16.501], [9.879, 1.356, 14.995], [9.654, 6.534, 16.159], [2.82, 2.914, 15.65], [8.895, 10.107, 13.574], [7.903, 7.862, 15.688], [7.276, 4.237, 10.132], [2.081, 8.5, 19.953], [0.928, 1.474, 17.753], [6.772, 6.58, 17.304], [0.977, 7.743, 15.861], [9.813, 9.149, 15.519], [4.147, 6.55, 15.4], [7.241, 9.917, 15.301], [2.888, 1.705, 13.462], [4.618, 10.102, 13.388], [8.521, 4.362, 17.521], [10.181, 4.109, 19.376], [9.067, 3.091, 14.118]]}, "notes_on_the_results": {"known_limit": "Where our DFT code holds a lanthanide's 4f shell in the core, it uses pslibrary's PAW files with an added f projector. That projector was set by agreement with VASP, so a repeat in VASP isn't wholly independent. "}, "run_times": ["melt and quench of 2 cells with the learned potential PET-MAD, 64 runs (163 atoms): 2,783 to 5,676 s each on 4 vCPUs (AMD EPYC, Intel Xeon).", "r²SCAN relaxation in our DFT code, 128 runs (163 atoms): 131 to 1,271 s each on 16 vCPUs (AMD EPYC, Intel Xeon).", "HSE06 single point in our DFT code, 4 runs (163 atoms): 660 to 1,453 s each on 16 vCPUs (Intel Xeon)."]}